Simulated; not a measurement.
{"material": "amorphous SiO₂/largely crystalline HfO₂ with an oxide layer of Al, at 3.6×10¹⁴ cations/cm²", "family": "thinner and thicker dipole layers between amorphous silica and largely crystalline hafnia", "design": {"dopant": "Al", "codopant": null, "share": 50, "cations": 4}, "added_cations_1e14_per_cm2": {"Al": 3.63}, "method": "Learned potentials made this structure. NEP89 quenched the two films, and PET-MAD relaxed them, and then, with every mass set to 25 u, melted the middle of the stack at 5000 K, held it at 3200 K for 4.5 ps, cooled it to 1400 K in 9 ps and then to 100 K, and relaxed it. r²SCAN at 500 eV (PAW, Γ point, dipole correction) then relaxed it for up to 12 steps, towards 0.12 eV/Å. Atoms tagged 0 stayed where the potentials put them, and those tagged 2 moved as one body. The undoped stacks' and crystalline oxides' values were calculated beforehand in the DFT code, with the same PAW files. A threshold shift is the vacuum step of a blank, which is the same stack with a layer of HfO₂, less this stack's. The blank's layer has as many cations as this one. What HSE06 adds to the blank is taken from a blank with eight. No cell was tested for whether bonds still join the silica to the hafnia.", "check_against_measurements": "At this dose the method failed its check. With La, Al and Y, mean shifts from the blank were 0.165 V off, where predicting no shift gives 0.166, though the three came out in the measured order. From the stack with no layer, which wasn't the check's zero, they were 0.05 V off. The measured values were interpolated or scaled from other doses, and the other elements and quantities are unchecked at this one. Measured with Al alone, in other stacks: +40 mV for each 10¹⁴/cm² (Suarez-Segovia et al., IEEE Electron Device Letters), and +0.12 V for 0.56 nm of its oxide (Zheng et al., IEEE Transactions on Electron Devices, 2022).", "limits": "There is no silicon channel, gate metal or fixed charge, and the layer was put at the interface by hand. The potentials have no explicit long-range electrostatics. PET-MAD's energies favour large dipoles more than r²SCAN's do, so it probably exaggerates differences between layers. The slab's free faces can set its gap. The melt's height is fixed by an assumed volume for each oxide, which the added thickness mostly repeats.", "note": "This is one small glass. Its step scatters from glass to glass by 0.6 to 1.2 V, depending on the layer, so only the mean of many is a prediction. A state's shares are as the DFT code divides it among the atoms, and another division would give other shares.", "zero_of_the_shifts": "The blank only adds HfO₂ to HfO₂, which should shift nothing, yet its vacuum step lies 0.21 ± 0.05 V from that of the stack with no layer, for an unknown cause. So the zero of these shifts is unsure by about that much, and those from the blank were mostly more negative than the measured ones.", "threshold_shift_of_all_cells_V": {"mean": 0.254, "standard_error": 0.081, "cells": 128, "mean_from_the_stack_with_no_layer": 0.468}, "r2SCAN": {"vacuum_step_hafnia_less_silica_eV": -2.568, "slab_gap_eV": 3.742, "highest_filled_state_shares": {"Si": 0.01, "O": 0.95, "Hf": 0.03, "Al": 0.02}, "lowest_empty_state_shares": {"Si": 0.0, "O": 0.39, "Hf": 0.61, "Al": 0.0}, "threshold_shift_V": 1.23, "largest_force_left_eV_per_angstrom": 0.733, "dopants": {"Al": {"effective_coordination_number": 3.93, "oxygen_bond_angstrom": 1.795, "share_of_its_oxygens_on_Si": 0.81, "share_of_its_oxygens_on_Hf": 0.38}}, "Si_O_Si_bridges": 40, "oxygens_on_one_Si": 16, "O_O_bonds": 0}, "structure_from_the_learned_potentials": {"cell_angstrom": [10.5, 10.5, 28.0], "elements": "Si O O O O Si Si O O O Si O Si O O Si Si O Si Si O O O O O O O Si O O Si O O O O O O O Si O Si Si O O Si O Si O O O O Si O O O O Si O O O Si O O Si O O Si O O Si Si Si O O O O Hf O O Hf Hf O O O O O Hf O O O O O Hf O O O Hf O O O O O O Hf O O Hf Hf Hf O O O O O Hf O O Hf Hf Hf O O Hf O O Hf O O O O Hf Hf O O Hf O Hf O Hf Hf O Hf Hf O O O O Al Al O Al O Al O", "tags": "1111101001001000110101010100110100111100100110101001001000011110010110111121112112111211121211222122111121221212211111122222212121221122221222221111111111", "positions_angstrom": [[8.335, 3.277, 13.945], [7.22, 6.668, 10.973], [3.859, 8.365, 15.238], [8.38, 9.873, 14.01], [7.129, 2.281, 13.466], [1.683, 9.349, 6.121], [9.092, 7.062, 9.804], [3.358, 4.165, 8.717], [4.925, 0.256, 5.879], [9.019, 8.636, 10.357], [9.61, 0.079, 6.305], [5.833, 0.377, 8.345], [5.598, 1.778, 13.691], [0.012, 7.313, 8.997], [5.95, 8.423, 5.549], [5.747, 9.278, 8.615], [8.618, 2.414, 10.176], [5.004, 6.979, 12.329], [7.364, 8.308, 6.393], [6.831, 9.466, 13.839], [2.105, 6.207, 7.964], [9.91, 7.648, 13.404], [8.967, 1.576, 6.127], [0.646, 4.617, 12.575], [4.511, 8.769, 7.67], [5.583, 8.657, 10.095], [7.072, 8.589, 7.977], [4.584, 9.181, 6.076], [8.843, 0.856, 10.654], [4.642, 1.826, 12.386], [1.116, 0.447, 8.426], [5.806, 0.205, 14.11], [8.209, 4.13, 6.818], [3.106, 8.949, 5.398], [0.278, 9.676, 14.85], [6.116, 5.826, 16.597], [10.052, 3.175, 10.515], [6.679, 8.917, 12.353], [8.014, 2.541, 7.049], [8.266, 6.064, 8.718], [9.859, 10.059, 10.707], [0.682, 6.831, 7.593], [0.907, 7.991, 6.514], [1.95, 2.372, 12.511], [6.066, 7.775, 11.397], [1.533, 2.036, 8.411], [0.923, 3.202, 13.476], [8.243, 2.182, 8.621], [1.36, 4.957, 10.076], [2.145, 10.183, 7.433], [6.48, 2.259, 6.642], [3.412, 2.694, 11.762], [10.131, 0.107, 7.863], [10.202, 5.732, 6.937], [1.679, 3.37, 14.943], [7.892, 6.78, 6.224], [8.597, 5.654, 7.168], [3.987, 2.076, 7.451], [8.492, 9.428, 5.986], [9.478, 5.77, 10.93], [0.159, 4.582, 11.0], [3.44, 6.438, 10.295], [9.876, 2.664, 13.674], [5.31, 1.259, 7.083], [0.48, 10.253, 5.427], [3.368, 2.153, 10.211], [3.064, 2.584, 8.649], [0.796, 10.363, 9.926], [1.433, 7.315, 15.485], [2.675, 5.5, 9.284], [2.883, 7.113, 14.815], [9.84, 9.254, 13.605], [2.908, 2.418, 17.279], [5.499, 8.13, 17.168], [2.039, 9.266, 20.788], [5.603, 0.152, 16.963], [7.323, 9.188, 17.249], [8.188, 3.357, 15.572], [9.037, 9.266, 20.787], [3.87, 9.461, 17.131], [2.063, 6.406, 18.492], [3.789, 8.94, 22.601], [10.338, 9.937, 12.238], [7.506, 2.558, 18.345], [0.216, 0.062, 18.951], [2.035, 1.294, 20.587], [0.308, 4.225, 16.546], [0.325, 5.354, 19.006], [3.905, 5.467, 18.965], [5.538, 4.015, 20.787], [3.352, 7.962, 18.281], [9.039, 4.018, 20.79], [5.596, 6.604, 18.542], [3.976, 5.933, 15.248], [3.788, 1.248, 22.541], [0.287, 6.5, 22.552], [3.79, 10.379, 21.07], [2.368, 6.662, 13.297], [7.288, 6.498, 22.546], [2.039, 4.018, 20.785], [8.932, 8.001, 16.771], [7.266, 0.085, 18.913], [0.49, 7.753, 18.186], [5.656, 1.526, 18.398], [0.291, 3.688, 22.6], [7.39, 7.844, 18.75], [5.538, 7.794, 22.177], [0.287, 10.381, 21.071], [7.22, 4.188, 17.102], [7.287, 3.689, 22.602], [0.156, 2.428, 17.767], [0.287, 8.942, 22.6], [9.036, 1.295, 20.59], [3.814, 0.325, 18.862], [3.653, 3.718, 16.033], [7.127, 5.287, 18.952], [2.08, 5.011, 16.989], [9.09, 1.308, 18.464], [9.191, 6.717, 18.441], [9.037, 7.795, 22.177], [9.039, 6.546, 20.593], [3.79, 6.498, 22.549], [5.538, 2.543, 22.176], [5.536, 1.294, 20.59], [0.288, 1.248, 22.543], [1.887, 1.22, 18.402], [7.286, 8.94, 22.601], [5.314, 3.267, 17.345], [5.536, 6.542, 20.593], [8.975, 0.022, 16.943], [9.038, 2.543, 22.176], [2.037, 7.796, 22.18], [10.36, 5.213, 14.975], [9.063, 5.118, 17.264], [0.288, 5.133, 21.078], [5.539, 9.265, 20.785], [3.789, 5.132, 21.075], [7.289, 1.247, 22.547], [0.114, 9.227, 16.728], [7.289, 5.13, 21.075], [2.037, 6.546, 20.596], [2.038, 2.543, 22.173], [7.289, 10.381, 21.073], [3.788, 3.689, 22.6], [8.071, 4.685, 13.194], [7.566, 3.487, 10.774], [4.778, 2.701, 14.779], [0.506, 6.495, 14.036], [3.593, 6.013, 11.981], [3.673, 4.272, 12.009], [5.392, 7.163, 15.577], [1.977, 10.22, 17.011], [7.799, 5.062, 11.527], [6.609, 8.326, 15.0]]}, "structure_after_r2SCAN": {"cell_angstrom": [10.5, 10.5, 28.0], "elements": "Si O O O O Si Si O O O Si O Si O O Si Si O Si Si O O O O O O O Si O O Si O O O O O O O Si O Si Si O O Si O Si O O O O Si O O O O Si O O O Si O O Si O O Si O O Si Si Si O O O O Hf O O Hf Hf O O O O O Hf O O O O O Hf O O O Hf O O O O O O Hf O O Hf Hf Hf O O O O O Hf O O Hf Hf Hf O O Hf O O Hf O O O O Hf Hf O O Hf O Hf O Hf Hf O Hf Hf O O O O Al Al O Al O Al O", "tags": "1111101001001000110101010100110100111100100110101001001000011110010110111121112112111211121211222122111121221212211111122222212121221122221222221111111111", "positions_angstrom": [[8.293, 3.162, 13.686], [7.35, 6.716, 10.868], [4.287, 8.172, 15.174], [8.642, 9.684, 14.065], [7.101, 2.172, 13.199], [1.683, 9.349, 6.121], [9.069, 7.076, 9.806], [3.358, 4.165, 8.717], [4.925, 0.256, 5.879], [9.033, 8.663, 10.334], [9.61, 0.079, 6.305], [5.833, 0.377, 8.345], [5.657, 1.623, 13.668], [0.012, 7.313, 8.997], [5.95, 8.423, 5.549], [5.747, 9.278, 8.615], [8.661, 2.408, 10.159], [5.187, 6.887, 12.272], [7.364, 8.308, 6.393], [7.078, 9.344, 13.826], [2.105, 6.207, 7.964], [10.264, 7.492, 13.337], [8.967, 1.576, 6.127], [0.65, 4.604, 12.607], [4.511, 8.769, 7.67], [5.61, 8.692, 10.116], [7.072, 8.589, 7.977], [4.584, 9.181, 6.076], [8.906, 0.865, 10.662], [4.558, 1.663, 12.486], [1.116, 0.447, 8.426], [6.01, 0.064, 14.104], [8.209, 4.13, 6.818], [3.106, 8.949, 5.398], [0.64, 9.516, 14.722], [6.376, 5.334, 16.527], [10.09, 3.193, 10.47], [6.857, 8.872, 12.326], [8.014, 2.541, 7.049], [8.266, 6.064, 8.718], [9.899, 10.05, 10.692], [0.682, 6.831, 7.593], [0.907, 7.991, 6.514], [1.91, 2.345, 12.294], [6.174, 7.787, 11.354], [1.533, 2.036, 8.411], [0.83, 3.003, 13.316], [8.243, 2.182, 8.621], [1.393, 4.978, 10.119], [2.145, 10.183, 7.433], [6.48, 2.259, 6.642], [3.448, 2.589, 11.73], [10.131, 0.107, 7.863], [10.202, 5.732, 6.937], [1.428, 2.857, 14.807], [7.892, 6.78, 6.224], [8.597, 5.654, 7.168], [3.987, 2.076, 7.451], [8.492, 9.428, 5.986], [9.518, 5.767, 10.921], [0.18, 4.582, 10.996], [3.495, 6.392, 10.294], [9.761, 2.545, 13.246], [5.31, 1.259, 7.083], [0.48, 10.253, 5.427], [3.46, 2.096, 10.169], [3.064, 2.584, 8.649], [0.836, 10.354, 9.918], [1.89, 7.278, 15.584], [2.675, 5.5, 9.284], [3.244, 6.959, 14.787], [10.11, 9.097, 13.563], [3.274, 2.36, 17.162], [6.023, 7.746, 17.06], [2.63, 8.946, 20.697], [6.225, -0.234, 16.879], [7.928, 8.808, 17.09], [8.235, 3.178, 15.296], [9.628, 8.946, 20.696], [4.425, 9.182, 17.037], [2.592, 6.178, 18.406], [4.38, 8.619, 22.51], [10.433, 9.862, 12.197], [8.142, 2.152, 18.164], [0.862, -0.239, 18.904], [2.625, 0.973, 20.496], [0.966, 3.899, 16.438], [0.92, 5.019, 18.9], [4.459, 5.138, 18.827], [6.129, 3.694, 20.696], [3.883, 7.728, 18.23], [9.63, 3.698, 20.699], [6.156, 6.28, 18.458], [4.383, 5.776, 15.102], [4.378, 0.927, 22.45], [0.878, 6.179, 22.461], [4.38, 10.058, 20.979], [2.61, 6.497, 13.314], [7.879, 6.178, 22.455], [2.63, 3.697, 20.694], [9.501, 7.578, 16.61], [7.865, -0.295, 18.853], [0.985, 7.447, 18.183], [6.309, 1.095, 18.357], [0.882, 3.368, 22.509], [7.96, 7.498, 18.603], [6.129, 7.473, 22.086], [0.878, 10.06, 20.98], [7.77, 3.818, 17.08], [7.878, 3.368, 22.511], [0.684, 2.106, 17.708], [0.878, 8.621, 22.509], [9.627, 0.974, 20.499], [4.393, 0.097, 18.719], [4.455, 3.725, 16.353], [7.702, 4.994, 18.866], [2.693, 4.868, 16.839], [9.714, 0.896, 18.367], [9.734, 6.321, 18.307], [9.628, 7.474, 22.087], [9.63, 6.225, 20.502], [4.38, 6.177, 22.458], [6.128, 2.222, 22.085], [6.126, 0.973, 20.5], [0.878, 0.927, 22.452], [2.441, 0.974, 18.251], [7.877, 8.619, 22.51], [5.875, 2.886, 17.511], [6.127, 6.221, 20.502], [9.57, -0.411, 16.895], [9.629, 2.222, 22.085], [2.628, 7.475, 22.09], [10.904, 5.174, 15.113], [9.612, 4.625, 17.218], [0.879, 4.812, 20.987], [6.13, 8.944, 20.694], [4.38, 4.811, 20.985], [7.88, 0.926, 22.457], [0.751, 8.799, 16.517], [7.88, 4.809, 20.984], [2.628, 6.225, 20.505], [2.629, 2.222, 22.082], [7.88, 10.06, 20.983], [4.379, 3.368, 22.51], [8.042, 4.652, 13.109], [7.604, 3.496, 10.73], [5.054, 2.575, 14.858], [0.796, 6.202, 13.802], [3.788, 5.892, 11.933], [3.792, 4.152, 11.971], [5.792, 6.875, 15.474], [2.534, 9.971, 16.883], [7.848, 5.069, 11.442], [6.957, 8.078, 14.874]]}, "run_times": ["melt and quench of 2 cells with the learned potential PET-MAD, 64 runs (154 atoms): 1,910 to 7,190 s each on 4 vCPUs (AMD EPYC, Intel Xeon).", "r²SCAN relaxation, 128 runs (154 atoms): 103 to 840 s each on 16 vCPUs (AMD EPYC, Intel Xeon).", "HSE06 single point, 4 runs (154 atoms): 361 to 595 s each on 16 vCPUs (AMD EPYC)."]}